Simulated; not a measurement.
{"formula": "Tl3MnCl6", "space_group": "P-1", "property": "orbital make-up of the electronic states", "method": {"name": "r²SCAN+U+rVV10 (U = 1.7 eV on Mn), with Löwdin's projections of the states", "program": "our DFT code", "known_error": "In our tests on eleven compounds of Cr to Ni, VASP's U, which acts on other orbitals than our DFT code's, gave the d states 1 to 9 points more of the valence edge, in one made the lowest empty state another band's, and moved the d states' centre up by up to 0.4 eV and the anion's p down by up to 0.6 in the five where those were compared, while another choice of orbitals often changes a share by 10 to 60% of itself."}, "notes": ["Our DFT code projects the states on free atoms' orbitals, made orthogonal by Löwdin's method, and our own script averages over energy, so counts and shares are approximate.", "A shell's centre is the mean energy of the middle 80% of its filled states, over all its element's atoms, and its marks are the means around their 10% and 90% points. Its count includes its share of the bonds, so a formally empty shell has one too.", "Energies are from the valence-band top, and states are counted down to −12 eV, or −17 for Tl 6s, Tl 6p and Cl 3p. A shell may have gaps between its marks, so its centre is a mean and needn't be a level. Weight in a distant band can pull a mark far out, and the centre too.", "The U lowers the filled states of the shell that it acts on and raises the empty ones, so these figures depend on its size.", "The shares of the highest filled and the lowest empty state are means over any states that are degenerate with them. Those within 0.3 eV can differ, since a flatter band nearby can outweigh that state.", "The rest of the states lies in shells that aren't named, such as most elements' outer s, or in no orbital, as between the atoms. Most metals' empty p shells aren't projected on, so their neighbours' counts and shares take in part of that weight.", "These states are calculated without spin–orbit coupling, which would split Tl 6p.", "The remaining notes are on the crystal's structure and ground state.", "In our tests on five chlorides and bromides, the gap in r²SCAN with a U was up to 1.5 eV too narrow.", "r²SCAN+U+rVV10 can choose the wrong magnetic order, or give one to a crystal that really has none."], "caution": "The crystal's structure or ground state is in some doubt; see the notes after the results.", "values": {"filled_shells": {"Tl 6s": {"electrons_per_atom": 1.8, "centre_eV": -3.68, "lower_mark_eV": -6.0, "upper_mark_eV": -0.8}, "Tl 6p": {"electrons_per_atom": 0.8, "centre_eV": null, "lower_mark_eV": null, "upper_mark_eV": -1.9}, "Mn 3d": {"electrons_per_atom": 5.2, "centre_eV": -3.38, "lower_mark_eV": -4.6, "upper_mark_eV": -1.2}, "Cl 3p": {"electrons_per_atom": 5.5, "centre_eV": -2.66, "lower_mark_eV": -4.6, "upper_mark_eV": -1.3}}, "shares_within_0.3_eV_of_the_valence_band_top_percent": {"Cl 3p": 58, "Tl 6s": 28, "Mn 3d": 11, "Tl 6p": 1, "the rest": 3}, "shares_within_0.3_eV_of_the_conduction_band_bottom_percent": {"Cl 3p": 46, "Tl 6s": 41, "Mn 3d": 3, "Tl 6p": 1, "the rest": 9}, "shares_of_the_highest_filled_state_percent": {"Cl 3p": 58, "Tl 6s": 26, "Mn 3d": 14, "Tl 6p": 1, "the rest": 2}, "shares_of_the_lowest_empty_state_percent": {"Cl 3p": 44, "Tl 6s": 42, "Tl 6p": 1, "the rest": 12}}, "structure": {"cell": {"a": 6.933, "b": 12.733, "c": 13.084, "alpha": 72.78, "beta": 88.66, "gamma": 88.82}, "sites": [["Tl", "1a", 0, 0, 0], ["Tl", "1e", 0.5, 0.5, 0], ["Tl", "1f", 0.5, 0, 0.5], ["Tl", "1g", 0, 0.5, 0.5], ["Tl", "2i", 0.0074, 0.1552, 0.596], ["Tl", "2i", 0.0362, 0.6708, 0.0787], ["Tl", "2i", 0.4646, 0.3987, 0.33], ["Tl", "2i", 0.4656, 0.9279, 0.8446], ["Mn", "2i", 0.0117, 0.7492, 0.746], ["Mn", "2i", 0.4764, 0.2623, 0.7435], ["Cl", "2i", 0.0847, 0.6404, 0.6079], ["Cl", "2i", 0.0953, 0.1349, 0.1454], ["Cl", "2i", 0.1512, 0.4137, 0.146], ["Cl", "2i", 0.1812, 0.1591, 0.8043], ["Cl", "2i", 0.1948, 0.917, 0.6114], ["Cl", "2i", 0.2065, 0.6286, 0.3334], ["Cl", "2i", 0.2855, 0.1574, 0.3774], ["Cl", "2i", 0.3059, 0.3849, 0.5696], ["Cl", "2i", 0.3178, 0.7008, 0.836], ["Cl", "2i", 0.3469, 0.8556, 0.1047], ["Cl", "2i", 0.3734, 0.3966, 0.8324], ["Cl", "2i", 0.4476, 0.8705, 0.3744]], "relaxed_in": "r²SCAN+U+rVV10 (U = 1.7 eV on Mn)", "starting_structure": "a calculated one from the Alexandria database"}, "ground_state": {"method": "r²SCAN+U+rVV10", "program": "our DFT code", "energy_above_hull_meV_per_atom": 49, "magnetic_order": "antiferromagnetic"}, "notes_on_the_results": {"notes": ["Part of Tl 6p lies far down, among the s bands, which pull its lower mark down to −15.3 eV, and can pull its centre too, which comes out at −6.11 eV, so neither is given as a value.", "The remaining notes are on the crystal's structure and ground state.", "The crystal's relaxation began in space group P2_1/c with 20 atoms in the primitive cell, and didn't keep that symmetry.", "Against the structure on which the magnetic orders were first compared, the lowest one's relaxation strains the crystal by up to 2.9% and shifts atoms by up to 0.52 Å.", "The electrons with a U may settle in several states, and this is the lowest that a search found in this cell.", "The ground state's band edges weren't searched for again with spin–orbit coupling, so its gap with that may be too wide."]}, "run_times": {"this_property": ["Our DFT code, r²SCAN+U+rVV10 single point with density of states (80 atoms, 45 k-points, 120-point k-mesh for the density of states, spin-polarised): 24 min on 32 vCPUs (Intel Xeon)."]}}